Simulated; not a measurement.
{"formula": "In4SbS8", "space_group": "Cm", "property": "Bader charges", "method": {"name": "r²SCAN+rVV10, with Bader's analysis of the density", "program": "our DFT code", "known_error": "In our tests on over 100 crystals, our DFT code's and VASP's mean charges of an element differed by 0.01 e in the median, and by about 0.3 e at most, in perchlorates, where our DFT code's match a calculation with all the electrons."}, "notes": ["Sites are numbered by element in the order of the structure's list, and are given only where an element's atoms differ by 0.05 e or more.", "A Bader charge is not an oxidation state: in a salt it's usually smaller, and in an alloy it also counts how the atoms share the space.", "Our own script averages the atoms' charges, and gives any maximum of the density on a bond between two like atoms of a non-metal or metalloid to those atoms.", "Electrons between the atoms, as in an electride, count as an atom's unless the density has a maximum there.", "The values leave out spin–orbit coupling."], "caution": "The crystal's structure or ground state is in some doubt; see the notes after the results.", "structure": {"cell": {"a": 17.961, "b": 3.887, "c": 13.76, "beta": 137.19}, "sites": [["In", "2a", 0, 0, 0], ["In", "2a", 0.0281, 0, 0.4956], ["In", "2a", 0.4433, 0, 0.1908], ["In", "2a", 0.6186, 0, 0.8568], ["Sb", "2a", 0.7855, 0, 0.5689], ["S", "2a", 0.1325, 0, 0.9907], ["S", "2a", 0.1286, 0, 0.7402], ["S", "2a", 0.1226, 0, 0.4234], ["S", "2a", 0.4016, 0, 0.6117], ["S", "2a", 0.4089, 0, 0.3425], ["S", "2a", 0.5714, 0, 0.1635], ["S", "2a", 0.8352, 0, 0.0307], ["S", "2a", 0.8077, 0, 0.7617]], "relaxed_in": "r²SCAN+rVV10", "starting_structure": "a calculated one from the Alexandria database"}, "values": {"mean_charges_e": {"In": 1.39, "Sb": 1.38, "S": -0.87}, "charges_of_unlike_sites_e": {"In1": 1.36, "In2": 1.34, "In3": 1.39, "In4": 1.46, "S1": -0.93, "S2": -0.87, "S3": -0.9, "S4": -0.78, "S5": -0.84, "S6": -0.89, "S7": -0.94, "S8": -0.78}, "mean_basin_volumes_Å3": {"In": 17.1, "Sb": 21.4, "S": 29.0}}, "ground_state": {"method": "r²SCAN+rVV10", "program": "our DFT code", "energy_above_hull_meV_per_atom": 117, "magnetic_order": "ferromagnetic", "kind_of_order_is_decided_in_this_method": false}, "notes_on_the_results": {"notes": ["The remaining notes are on the crystal's structure and ground state.", "The crystal's relaxation moved far from the starting structure.", "The magnetic order is undecided, since the lowest states are too close to rank with confidence. DFT often gives a metal weak moments that the real one lacks, so this one's may not be real.", "The ground state's bands, in r²SCAN+rVV10, touch or overlap only slightly, and that functional can close a real gap."]}, "run_times": {"this_property": ["Our DFT code, r²SCAN+rVV10 single point with Bader charges (13 atoms, 320 k-points, spin-polarised): 93 s on 16 vCPUs (AMD EPYC)."]}}